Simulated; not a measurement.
{"property": "XPS core-level shifts at a defect", "host": "β-Ga₂O₃", "formula": "Ga2O3", "space_group": "C2/m", "defect": "Ge on a site of Ga next to an interstitial H", "symbol": "Ge_Ga–H_i(0)", "charge": 0, "series": ["Core-level shifts of Ge in β-Ga₂O₃", "Core-level shifts of the host's atoms around a guest on a site of Ga next to an interstitial H in β-Ga₂O₃"], "method": "Every value is calculated by DFT, and not measured, in the plane-wave PAW program VASP 6.6.1. The cell has 170 sites, on a lattice from r²SCAN in our DFT code, with one mean-value k-point, a cutoff of 410 eV, a finer grid for the density than usual and the PAW files Ga_d_GW, Ge_d_GW, H and O. The start is the lowest state of this charge in an earlier search of many sites, shapes and spins, in r²SCAN and HSE06. Its relaxation is in the meta-GGA r²SCAN, as a closed shell. That state's bonds, charges and core levels are used to choose at most three atoms, within 5.5 Å of the defect. On that structure, r²SCAN, the screened hybrid HSE06 and the GGA PBEsol give each one's binding energy as the difference of two total energies (ΔSCF), without and with a whole core hole. Its electron leaves the cell, the valence electrons relax, and the atoms and the other core electrons are held. The hole has no spin, and there is no spin–orbit coupling. Such an energy holds a constant of the PAW file, so only its shift is given, from a reference in the same supercell. Our own code aligns each cell with the perfect one by its far atoms' core levels, and takes out the potential of a charged defect's images, as Kumagai and Oba's point charges (Phys. Rev. B 89, 195205) in the crystal's calculated static permittivity. Bader charges are from critic2, with the smooth valence density summed in the whole density's basins, so they can differ from all-electron ones. The warm-ups start from neutral atoms' density, which in a charged cell draws a harmless warning from VASP's mixer (BRMIX).", "definitions": "A positive shift is to a higher binding energy. It's that between two peaks of one sample, with one Fermi level, in the limit of few defects. A defect that moves the Fermi level also moves all the peaks together, which isn't counted. A charged defect's own potential is counted, with no screening by free carriers or by a nearby defect of the other sign. The initial-state part is from the Kohn–Sham core level in the ground state, and the screening part is the rest, which is negative where the electrons screen the hole better than at the reference. The final state is the one that an SCF with a closed shell reached, and there are no satellites, widths or intensities. Few atoms lie beside a dilute defect, so a shift doesn't show that its peak could be seen. A small v is a vacancy.", "lab_check": "This method missed its lab check, whose mark was a mean miss of 25%. On 36 shifts of a host's atom with one or two known bonds changed, r²SCAN's mean miss was 0.63 eV, or 56% of the measured shifts' mean size (59% in HSE06 and 52% in PBEsol). Of the 34 that were measured at 0.3 eV or more, it gave 33 the right sign and 1 almost no shift, but it gave the smaller shift of Si–H in silicon the wrong sign. All are lines of O, C, Si, Ge or As, so no metal's line was checked, and none was measured at a lone defect in a bulk crystal. They are of the same bond at a surface, at an interface or in a film, where its strain, screening and charge differ. Our shift was too large in 13 of the 14 where our defect was charged (mostly O–H), and too small in 15 of the 22 where it was neutral. On 6 shifts between two forms of a guest, mostly in heavily doped or implanted samples, r²SCAN's mean miss was 2.55 eV (89%), with every sign right. Most of that miss is from two shifts in SiO₂ between forms of opposite charge, which it made about 2.5 times too large.", "known_error": "In our tests in r²SCAN, a cell about twice as large moved 35 shifts at 16 charged defects by a mean 0.02 eV (1.5% of their mean size) and at most 0.08, and 12 shifts at 6 neutral ones by a mean 0.04 eV (6%) and at most 0.15, at a deep defect in silicon. A cutoff of 600 eV with harder PAW files for the light elements moved 20 shifts by a mean 0.01 eV (0.7%). Like atoms' core levels in the perfect cells differ by up to 0.04 eV, and mostly by under 0.01, so a shift of under 0.1 eV means little. Searching 61 defects again, with three times the random moves, found a lower state at 7 of their 183 stable charges (4%).", "notes": ["H has no core level."], "lines": [{"line": "Ge 2p", "atom": "Ge1", "which": "the defect's own Ge", "neighbours_in_r²SCAN": "1 H at 1.57 Å and 4 O at 1.82 to 1.87 Å", "Bader_charge_in_r²SCAN_e": 2.31, "against": "the line of Ge_Ga(+1) in the same crystal", "shift_eV": {"r²SCAN": -1.22, "HSE06": -1.23, "PBEsol": -1.19}, "agreement_between_methods": "The three methods agree on the sign. They span 0.04 eV, or 3% of their mean size.", "parts_in_r²SCAN_eV": {"initial_state": -1.04, "screening": -0.18}, "alignment_and_images_included_in_r²SCAN_eV": -0.28, "reference_sites_in_r²SCAN": [{"neighbours": "4 O at 1.76 to 1.78 Å", "Bader_charge_e": 2.44}]}, {"line": "O 1s", "atom": "O6", "which": "the O whose bonds the defect changes most, or one of several such, which is on or near a site of its own, 1.9 Å from the nearest part of the defect", "neighbours_in_r²SCAN": "1 Ge at 1.85 Å and 2 Ga at 1.87 to 2.03 Å", "Bader_charge_in_r²SCAN_e": -1.29, "against": "the line of O on the same kind of site in the perfect crystal", "shift_eV": {"r²SCAN": 0.22, "HSE06": 0.22, "PBEsol": 0.19}, "shift_from_the_mean_line_of_all_its_sites_eV": {"r²SCAN": 0.34, "HSE06": 0.35, "PBEsol": 0.3}, "agreement_between_methods": "The three methods agree on the sign. They span 0.03 eV, or 14% of their mean size.", "parts_in_r²SCAN_eV": {"initial_state": 0.35, "screening": -0.13}, "alignment_and_images_included_in_r²SCAN_eV": 0.0, "reference_sites_in_r²SCAN": [{"share": 0.33, "neighbours": "4 Ga at 1.87 to 2.08 Å", "Bader_charge_e": -1.31, "shift_from_the_mean_eV": 0.1}, {"is_this_atom's": true, "share": 0.33, "neighbours": "3 Ga at 1.84 to 1.94 Å", "Bader_charge_e": -1.3, "shift_from_the_mean_eV": 0.12}, {"share": 0.33, "neighbours": "3 Ga at 1.84 to 1.94 Å", "Bader_charge_e": -1.3, "shift_from_the_mean_eV": -0.22}]}, {"line": "O 1s", "atom": "O9", "which": "of the O at and around the defect, the one with the largest negative initial-state shift, which is on or near a site of its own, 2.3 Å from the nearest part of the defect", "neighbours_in_r²SCAN": "3 Ga at 1.85 to 1.95 Å", "Bader_charge_in_r²SCAN_e": -1.29, "against": "the line of O on the same kind of site in the perfect crystal", "shift_eV": {"r²SCAN": -0.22, "HSE06": -0.23, "PBEsol": -0.2}, "shift_from_the_mean_line_of_all_its_sites_eV": {"r²SCAN": -0.45, "HSE06": -0.46, "PBEsol": -0.42}, "agreement_between_methods": "The three methods agree on the sign. They span 0.03 eV, or 14% of their mean size.", "parts_in_r²SCAN_eV": {"initial_state": -0.17, "screening": -0.05}, "alignment_and_images_included_in_r²SCAN_eV": 0.0, "reference_sites_in_r²SCAN": [{"share": 0.33, "neighbours": "4 Ga at 1.87 to 2.08 Å", "Bader_charge_e": -1.31, "shift_from_the_mean_eV": 0.1}, {"share": 0.33, "neighbours": "3 Ga at 1.84 to 1.94 Å", "Bader_charge_e": -1.3, "shift_from_the_mean_eV": 0.12}, {"is_this_atom's": true, "share": 0.33, "neighbours": "3 Ga at 1.84 to 1.94 Å", "Bader_charge_e": -1.3, "shift_from_the_mean_eV": -0.22}]}], "structure_in_r²SCAN": {"shape": "One Ge lies on a 4-fold site of Ga, with 1 H at 1.57 Å and 4 O at 1.82 to 1.87 Å. One H lies between the sites, with 1 Ge at 1.57 Å, 1 Ga at 1.83 Å and 1 O at 2.03 Å. Those two atoms are 1.57 Å apart. The site of Ga that holds Ge is of kind 1 of 2, which has 4 O at 1.84 to 1.87 Å in the perfect crystal.", "largest_force_eV_per_Å": 0.03, "triplet_above_the_closed_shell_at_this_structure_and_k_point_eV": 3.2, "nearest_and_most_shifted_atoms": {"columns": "atom, x, y and z (Å from the defect's middle), Bader charge (e), and initial-state shift (eV; Ga 2p, Ge 2p and O 1s) from its own site in the perfect crystal, or for one of the defect's own atoms from its reference", "rows": ["Ge1 0.464 -0.621 0.131 +2.31 -1.04", "H2 -0.463 0.621 -0.131 -0.41 –", "O3 0.207 -0.892 -1.650 -1.30 +0.12", "O4 1.712 0.659 0.510 -1.29 +0.03", "Ga5 0.545 2.123 0.168 +1.89 -0.06", "O6 1.463 -2.155 0.429 -1.29 +0.35", "O7 -0.751 -0.908 1.518 -1.30 +0.09", "O8 -2.483 0.691 -0.355 -1.29 -0.09", "O9 0.155 2.236 -1.641 -1.29 -0.17", "O10 -0.777 2.235 1.522 -1.30 -0.08", "Ga11 0.476 0.705 -2.797 +1.99 +0.08", "Ga12 -2.700 -0.838 0.817 +2.00 +0.09", "Ga13 -2.673 2.222 0.812 +2.00 +0.02", "Ga14 -0.946 0.705 2.923 +1.99 +0.10", "Ga15 -2.799 0.699 -2.158 +1.91 +0.01", "Ga16 0.559 -3.774 0.168 +1.91 +0.15", "Ga17 3.573 0.692 0.786 +1.99 -0.11", "Ga18 3.450 -2.301 0.801 +1.99 +0.15"]}, "references": {"Ge_Ga(+1)": "One Ge lies on a 4-fold site of Ga, with 4 O at 1.76 to 1.78 Å. The site of Ga that holds Ge is of kind 1 of 2, which has 4 O at 1.84 to 1.87 Å in the perfect crystal."}, "primitive_cell_Å": ["0.0000 3.0398 0.0000", "-1.3888 0.0000 5.6410", "6.1283 -1.5199 0.0022"], "supercell_matrix": [[-2, -2, -1], [-4, 1, 0], [1, -1, -2]], "nearest_image_Å": 12.6}, "run_times": ["r²SCAN relaxation in VASP, with core levels and a triplet's single point, 2 runs (170 to 171 atoms): 1,787 to 1,902 s each on 16 vCPUs (AMD EPYC, Intel Xeon).", "r²SCAN relaxation of the perfect cell in VASP, with core levels (170 atoms): 1,010 s on 16 vCPUs (AMD EPYC).", "r²SCAN single point in VASP, and its Bader charges in critic2, 3 runs (170 to 171 atoms): 582 to 625 s each on 16 vCPUs (AMD EPYC, Intel Xeon).", "r²SCAN single points without a core hole and with each, in VASP, from a semilocal warm-up, 3 runs (170 to 171 atoms): 808 to 1,488 s each on 16 vCPUs (AMD EPYC, Intel Xeon).", "HSE06 single point without a core hole, in VASP, from a semilocal warm-up, 3 runs (170 to 171 atoms): 2,408 to 2,645 s each on 16 vCPUs (AMD EPYC).", "HSE06 single point with a core hole, in VASP, from a semilocal warm-up, 7 runs (170 to 171 atoms): 2,007 to 3,706 s each on 16 vCPUs (AMD EPYC, Intel Xeon).", "PBEsol single points without a core hole and with each, in VASP, from a semilocal warm-up, 3 runs (170 to 171 atoms): 600 to 1,276 s each on 16 vCPUs (AMD EPYC).", "PBEsol single point without a core hole, in VASP, from a semilocal warm-up (170 atoms): 371 s on 16 vCPUs (AMD EPYC)."]}